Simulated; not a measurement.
{"material": "amorphous SiO₂/largely crystalline HfO₂ with an oxide layer of Ta, at 10.9×10¹⁴ cations/cm²", "family": "thinner and thicker dipole layers between amorphous silica and largely crystalline hafnia", "design": {"dopant": "Ta", "codopant": null, "share": 50, "cations": 12}, "added_cations_1e14_per_cm2": {"Ta": 10.88}, "method": "Learned potentials made this structure. NEP89 quenched the two films, and PET-MAD relaxed them, and then, with every mass set to 25 u, melted the middle of the stack at 5000 K, held it at 3200 K for 4.5 ps, cooled it to 1400 K in 9 ps and then to 100 K, and relaxed it. r²SCAN at 500 eV (PAW, Γ point, dipole correction) then relaxed it for up to 12 steps, towards 0.12 eV/Å. Atoms tagged 0 stayed where the potentials put them, and those tagged 2 moved as one body. The undoped stacks' and crystalline oxides' values were calculated beforehand in the DFT code, with the same PAW files. A threshold shift is the vacuum step of a blank, which is the same stack with a layer of HfO₂, less this stack's. The blank's layer has as many cations as this one. What HSE06 adds to the blank is taken from a blank with eight. No cell was tested for whether bonds still join the silica to the hafnia.", "check_against_measurements": "At this dose the method failed its check. With La, Al and Y, mean shifts from the blank were 0.37 V off, where predicting no shift gives 0.29, though the three came out in the measured order. From the stack with no layer, which wasn't the check's zero, they were 0.20 V off. The measured values were interpolated or scaled from other doses, and the other elements and quantities are unchecked at this one. Measured with Ta alone, in other stacks: about +0.1 V from a cap of unknown dose (Sato et al., VLSI Symposium 2008).", "limits": "There is no silicon channel, gate metal or fixed charge, and the layer was put at the interface by hand. The potentials have no explicit long-range electrostatics. PET-MAD's energies favour large dipoles more than r²SCAN's do, so it probably exaggerates differences between layers. The slab's free faces can set its gap. The melt's height is fixed by an assumed volume for each oxide, which the added thickness mostly repeats.", "note": "This is one small glass. Its step scatters from glass to glass by 0.6 to 1.2 V, depending on the layer, so only the mean of many is a prediction. A state's shares are as the DFT code divides it among the atoms, and another division would give other shares.", "zero_of_the_shifts": "The blank only adds HfO₂ to HfO₂, which should shift nothing, yet its vacuum step lies 0.41 ± 0.05 V from that of the stack with no layer, for an unknown cause. So the zero of these shifts is unsure by about that much, and those from the blank were mostly more negative than the measured ones. This layer's mean shift is negative from the blank and positive from the stack with no layer, so the calculation doesn't show which way it moves a threshold.", "threshold_shift_of_all_cells_V": {"mean": -0.365, "standard_error": 0.061, "cells": 128, "mean_from_the_stack_with_no_layer": 0.045}, "r2SCAN": {"vacuum_step_hafnia_less_silica_eV": -1.348, "slab_gap_eV": 3.856, "highest_filled_state_shares": {"O": 0.95, "Si": 0.01, "Hf": 0.02, "Ta": 0.02}, "lowest_empty_state_shares": {"O": 0.34, "Si": 0.01, "Hf": 0.05, "Ta": 0.61}, "threshold_shift_V": 0.648, "largest_force_left_eV_per_angstrom": 0.105, "dopants": {"Ta": {"effective_coordination_number": 4.92, "oxygen_bond_angstrom": 1.927, "share_of_its_oxygens_on_Si": 0.3, "share_of_its_oxygens_on_Hf": 0.41}}, "Si_O_Si_bridges": 41, "oxygens_on_one_Si": 14, "O_O_bonds": 0}, "structure_from_the_learned_potentials": {"cell_angstrom": [10.5, 10.5, 32.0], "elements": "O O O O O O Si Si O Si Si O Si Si O O O Si O O O O O Si O Si O O O O O O Si O O Si Si Si O Si O O O O Si O O O Si O O Si Si Si O Si O O O Si O Si O O O Si O O O Si O O O Hf O Hf O O Hf O O O O O Hf Hf O O O O O O Hf O Hf O O O O Hf O O O O O O Hf Hf Hf Hf O O Hf O O O Hf Hf O O O Hf O O O Hf Hf Hf O Hf O O O Hf Hf O O Hf O O O O O Hf Ta Ta O Ta Ta Ta O O O O O O O O O Ta Ta O O O O O O O O Ta O O O O Ta O O O Ta Ta O O O O Ta O", "tags": "010010110101110000001111100001100101110110010101000011100010001111111111211221122212122212112112111122211112121122222122212122222121121112112111111111111111111111111111111111111111111111", "positions_angstrom": [[6.141, 8.973, 7.727], [7.638, 3.381, 11.18], [9.391, 1.949, 9.486], [10.166, 5.298, 6.68], [0.841, 7.741, 10.332], [6.963, 2.756, 8.839], [8.284, 3.211, 9.667], [6.291, 8.874, 13.36], [1.742, 6.793, 5.908], [4.524, 8.723, 10.901], [8.683, 5.002, 7.287], [6.957, 7.387, 13.303], [7.273, 3.893, 12.707], [0.728, 7.524, 14.552], [5.403, 3.307, 6.881], [3.148, 7.397, 8.085], [1.824, 9.548, 8.41], [3.17, 6.574, 6.681], [3.683, 3.306, 8.859], [4.172, 9.455, 9.476], [5.861, 9.127, 11.771], [7.132, 2.589, 13.698], [0.982, 7.406, 12.951], [3.488, 3.284, 10.476], [4.457, 7.113, 10.689], [0.199, 6.823, 6.431], [8.494, 9.266, 7.003], [4.538, 7.1, 5.952], [6.724, 8.22, 5.431], [1.325, 0.816, 12.285], [10.22, 2.834, 12.071], [7.877, 6.436, 7.065], [0.592, 8.653, 8.997], [3.554, 1.753, 10.986], [10.077, 9.801, 9.48], [9.051, 0.418, 9.949], [0.164, 6.998, 11.605], [5.673, 1.995, 14.238], [7.638, 0.006, 9.241], [7.766, 6.503, 12.208], [4.939, 1.354, 12.967], [3.407, 5.007, 6.932], [8.854, 4.558, 8.86], [9.064, 7.343, 11.693], [5.357, 8.448, 6.37], [6.788, 6.06, 10.955], [4.016, 9.436, 6.712], [9.892, 0.941, 14.006], [8.147, 7.855, 6.221], [7.968, 3.675, 6.601], [6.979, 1.038, 6.893], [7.304, 10.127, 7.714], [10.27, 1.256, 12.479], [5.293, 5.737, 10.366], [8.33, 5.125, 12.914], [4.506, 4.257, 7.848], [0.11, 7.644, 7.833], [5.345, 5.358, 8.761], [7.512, 9.824, 13.95], [3.329, 9.028, 8.16], [9.567, 7.525, 5.453], [6.842, 2.643, 7.229], [4.556, 4.425, 11.011], [8.737, 9.002, 16.677], [3.359, 9.359, 11.875], [5.337, 4.754, 14.764], [2.053, 3.753, 11.061], [2.536, 7.153, 18.546], [1.26, 4.059, 13.661], [0.836, 4.017, 12.068], [0.226, 5.389, 11.508], [9.173, 0.461, 11.568], [10.316, 3.568, 26.567], [3.337, 8.163, 20.187], [4.878, 0.294, 17.654], [10.314, 10.258, 25.041], [5.064, 9.14, 24.754], [6.847, 5.282, 22.879], [5.237, 6.73, 22.406], [5.063, 6.418, 24.555], [5.065, 3.888, 24.745], [6.812, 3.569, 26.564], [10.283, 2.534, 22.693], [8.564, 9.143, 24.749], [5.063, 1.216, 22.385], [6.814, 5.007, 25.035], [10.316, 6.374, 26.507], [10.312, 1.125, 26.518], [10.27, 7.874, 22.749], [1.563, 9.138, 24.75], [10.341, 5.277, 22.91], [8.736, 8.031, 20.671], [1.563, 7.666, 26.138], [3.322, 0.119, 22.853], [9.082, 2.361, 17.72], [8.565, 3.893, 24.752], [7.274, 1.724, 18.546], [6.727, 10.478, 22.873], [7.03, 4.283, 19.015], [6.956, 9.273, 21.032], [5.072, 1.167, 24.557], [8.564, 6.421, 24.552], [3.311, 8.814, 26.569], [5.32, 7.967, 20.645], [3.088, 5.138, 22.764], [1.474, 8.214, 20.961], [6.91, 4.062, 21.138], [1.564, 2.419, 26.143], [8.63, 6.693, 22.436], [5.063, 7.667, 26.141], [6.937, 7.838, 22.58], [5.05, 5.208, 21.059], [10.316, 5.005, 25.035], [3.314, 6.372, 26.51], [1.568, 6.416, 24.552], [10.312, 8.816, 26.566], [3.314, 10.252, 25.04], [10.332, 9.387, 21.23], [6.813, 6.375, 26.51], [6.814, 8.816, 26.567], [8.565, 1.173, 24.558], [1.603, 1.41, 22.435], [1.566, 3.886, 24.748], [0.143, 1.429, 18.2], [3.315, 3.566, 26.566], [3.315, 5.004, 25.036], [8.563, 7.671, 26.137], [5.066, 2.421, 26.14], [3.316, 1.124, 26.51], [8.533, 1.47, 22.453], [1.56, 1.166, 24.56], [10.447, 4.106, 18.996], [3.401, 7.572, 22.274], [6.814, 10.259, 25.042], [10.229, 3.98, 21.239], [10.42, 0.034, 22.944], [8.585, 2.811, 20.838], [8.564, 2.42, 26.144], [3.517, 2.582, 22.626], [8.573, 5.305, 21.007], [6.818, 1.126, 26.518], [1.657, 3.152, 21.18], [5.641, 0.889, 15.414], [1.48, 6.781, 22.484], [3.2, 0.599, 12.514], [8.769, 8.388, 18.415], [5.59, 0.328, 20.545], [4.208, 10.157, 15.846], [0.822, 4.318, 15.492], [8.958, 10.168, 15.097], [9.803, 3.614, 16.22], [4.805, 3.228, 14.879], [3.077, 0.314, 14.446], [8.642, 1.092, 16.287], [5.926, 4.768, 13.239], [10.458, 9.401, 18.961], [4.154, 5.778, 15.221], [10.302, 8.831, 14.713], [3.089, 9.902, 19.521], [1.539, 0.147, 18.609], [3.438, 3.948, 21.28], [2.853, 4.478, 19.364], [7.485, 6.9, 17.98], [2.13, 3.013, 16.147], [5.071, 9.038, 14.401], [6.719, 2.545, 22.524], [4.876, 3.041, 17.774], [1.069, 5.72, 20.762], [7.345, 9.384, 19.015], [3.35, 6.876, 16.678], [2.68, 1.856, 18.728], [4.356, 8.387, 16.745], [1.103, 0.485, 20.714], [2.363, 10.281, 16.972], [0.957, 5.7, 18.859], [6.555, 4.923, 15.888], [4.953, 2.735, 20.544], [10.123, 6.824, 18.389], [5.52, 1.455, 18.908], [6.44, 5.431, 17.718], [2.09, 7.636, 15.453], [4.646, 5.84, 17.829], [0.156, 6.088, 15.11], [8.604, 0.063, 21.074], [3.055, 3.363, 17.797], [1.866, 5.226, 17.055]]}, "structure_after_r2SCAN": {"cell_angstrom": [10.5, 10.5, 32.0], "elements": "O O O O O O Si Si O Si Si O Si Si O O O Si O O O O O Si O Si O O O O O O Si O O Si Si Si O Si O O O O Si O O O Si O O Si Si Si O Si O O O Si O Si O O O Si O O O Si O O O Hf O Hf O O Hf O O O O O Hf Hf O O O O O O Hf O Hf O O O O Hf O O O O O O Hf Hf Hf Hf O O Hf O O O Hf Hf O O O Hf O O O Hf Hf Hf O Hf O O O Hf Hf O O Hf O O O O O Hf Ta Ta O Ta Ta Ta O O O O O O O O O Ta Ta O O O O O O O O Ta O O O O Ta O O O Ta Ta O O O O Ta O", "tags": "010010110101110000001111100001100101110110010101000011100010001111111111211221122212122212112112111122211112121122222122212122222121121112112111111111111111111111111111111111111111111111", "positions_angstrom": [[6.141, 8.973, 7.727], [7.697, 3.38, 11.131], [9.391, 1.949, 9.486], [10.166, 5.298, 6.68], [0.899, 7.753, 10.307], [6.963, 2.756, 8.839], [8.304, 3.203, 9.632], [6.399, 8.896, 13.223], [1.742, 6.793, 5.908], [4.58, 8.707, 10.868], [8.683, 5.002, 7.287], [7.014, 7.387, 13.232], [7.366, 3.889, 12.632], [0.802, 7.568, 14.467], [5.403, 3.307, 6.881], [3.148, 7.397, 8.085], [1.824, 9.548, 8.41], [3.17, 6.574, 6.681], [3.683, 3.306, 8.859], [4.172, 9.455, 9.476], [5.967, 9.118, 11.639], [7.204, 2.587, 13.612], [1.018, 7.332, 12.877], [3.514, 3.324, 10.462], [4.498, 7.102, 10.676], [0.199, 6.823, 6.431], [8.494, 9.266, 7.003], [4.538, 7.1, 5.952], [6.724, 8.22, 5.431], [1.375, 0.778, 12.157], [10.276, 2.836, 11.942], [7.877, 6.436, 7.065], [0.592, 8.653, 8.997], [3.583, 1.805, 10.966], [10.077, 9.801, 9.48], [9.053, 0.417, 9.94], [0.184, 6.991, 11.536], [5.74, 1.932, 14.044], [7.638, 0.006, 9.241], [7.82, 6.505, 12.137], [5.1, 1.203, 12.774], [3.407, 5.007, 6.932], [8.854, 4.558, 8.86], [9.099, 7.375, 11.63], [5.357, 8.448, 6.37], [6.853, 6.073, 10.875], [4.016, 9.436, 6.712], [10.003, 1.063, 13.934], [8.147, 7.855, 6.221], [7.968, 3.675, 6.601], [6.979, 1.038, 6.893], [7.304, 10.127, 7.714], [10.352, 1.271, 12.386], [5.336, 5.739, 10.354], [8.403, 5.134, 12.855], [4.506, 4.257, 7.848], [0.11, 7.644, 7.833], [5.345, 5.358, 8.761], [7.606, 9.858, 13.802], [3.329, 9.028, 8.16], [9.567, 7.525, 5.453], [6.842, 2.643, 7.229], [4.585, 4.44, 10.993], [8.821, 8.942, 16.415], [3.43, 9.307, 11.869], [5.368, 4.684, 14.509], [2.082, 3.822, 10.994], [2.722, 7.103, 18.304], [1.226, 4.172, 13.528], [0.828, 4.062, 11.944], [0.184, 5.394, 11.335], [9.204, 0.464, 11.552], [10.511, 3.491, 26.2], [3.522, 8.194, 19.877], [4.977, 0.149, 17.417], [10.509, 10.181, 24.675], [5.26, 9.063, 24.387], [7.042, 5.183, 22.501], [5.402, 6.608, 22.029], [5.259, 6.341, 24.188], [5.26, 3.812, 24.378], [7.008, 3.492, 26.197], [10.465, 2.472, 22.351], [8.759, 9.066, 24.382], [5.24, 1.145, 22.054], [7.01, 4.93, 24.668], [10.512, 6.297, 26.14], [10.507, 1.048, 26.152], [10.439, 7.807, 22.406], [1.759, 9.062, 24.383], [10.534, 5.216, 22.558], [8.896, 7.926, 20.341], [1.759, 7.589, 25.772], [3.504, 0.046, 22.482], [9.143, 2.414, 17.676], [8.76, 3.816, 24.386], [7.356, 1.55, 18.367], [6.919, 10.408, 22.528], [7.366, 4.093, 18.581], [7.1, 9.173, 20.724], [5.267, 1.09, 24.191], [8.76, 6.344, 24.185], [3.507, 8.737, 26.202], [5.492, 7.856, 20.313], [3.364, 5.096, 22.398], [1.653, 8.17, 20.629], [7.14, 3.962, 20.747], [1.76, 2.342, 25.776], [8.806, 6.603, 22.083], [5.259, 7.59, 25.774], [7.1, 7.733, 22.254], [5.292, 5.089, 20.646], [10.512, 4.928, 24.668], [3.51, 6.295, 26.144], [1.764, 6.339, 24.186], [10.508, 8.739, 26.199], [3.51, 10.176, 24.674], [10.483, 9.299, 20.885], [7.009, 6.298, 26.143], [7.01, 8.74, 26.2], [8.761, 1.096, 24.191], [1.79, 1.343, 22.087], [1.762, 3.809, 24.382], [0.238, 1.429, 17.97], [3.511, 3.489, 26.199], [3.511, 4.927, 24.669], [8.759, 7.594, 25.77], [5.261, 2.344, 25.773], [3.512, 1.047, 26.143], [8.744, 1.376, 22.077], [1.756, 1.089, 24.194], [10.657, 4.069, 18.709], [3.59, 7.532, 21.943], [7.01, 10.182, 24.676], [10.455, 3.906, 20.902], [10.595, -0.029, 22.581], [8.849, 2.695, 20.39], [8.76, 2.343, 25.777], [3.711, 2.525, 22.305], [8.773, 5.199, 20.655], [7.014, 1.049, 26.151], [1.865, 3.065, 20.85], [5.714, 0.884, 15.261], [1.669, 6.755, 22.15], [3.264, 0.578, 12.421], [8.876, 8.273, 18.119], [5.687, 0.192, 20.262], [4.294, 10.105, 15.66], [0.787, 4.346, 15.356], [9.054, 10.244, 14.958], [9.767, 3.655, 16.107], [4.789, 3.173, 14.58], [3.159, 0.418, 14.319], [8.735, 1.097, 16.204], [5.997, 4.751, 13.023], [10.573, 9.342, 18.637], [4.234, 5.745, 14.953], [10.477, 8.946, 14.574], [3.207, 9.919, 19.231], [1.602, 0.118, 18.326], [3.645, 3.87, 20.932], [3.041, 4.411, 19.048], [7.66, 6.764, 17.63], [2.1, 3.002, 15.915], [5.136, 9.039, 14.214], [6.952, 2.461, 22.103], [5.025, 2.943, 17.467], [1.287, 5.655, 20.474], [7.432, 9.235, 18.716], [3.512, 6.834, 16.432], [2.796, 1.82, 18.397], [4.544, 8.315, 16.543], [1.221, 0.435, 20.378], [2.463, 10.189, 16.714], [1.156, 5.682, 18.58], [6.637, 4.812, 15.571], [5.101, 2.63, 20.219], [10.305, 6.779, 18.121], [5.599, 1.346, 18.641], [6.615, 5.295, 17.381], [2.227, 7.648, 15.276], [4.835, 5.752, 17.537], [0.185, 6.174, 15.089], [8.759, -0.039, 20.715], [3.192, 3.314, 17.468], [2.03, 5.211, 16.795]]}, "run_times": ["melt and quench of 2 cells with the learned potential PET-MAD, 64 runs (186 atoms): 2,757 to 5,511 s each on 4 vCPUs (AMD EPYC, Intel Xeon).", "r²SCAN relaxation, 128 runs (186 atoms): 140 to 1,916 s each on 16 vCPUs (AMD EPYC, Intel Xeon).", "HSE06 single point, 4 runs (186 atoms): 699 to 1,373 s each on 16 vCPUs (AMD EPYC, Intel Xeon)."]}